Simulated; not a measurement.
{"formula": "PdZn4", "space_group": "Cmmm", "property": "orbital make-up of the electronic states", "method": {"name": "r²SCAN, with Löwdin's projections of the states", "program": "our DFT code", "known_error": "In our tests on 61 crystals, our DFT code and VASP agreed within 0.05 eV on a centre and 1 point on a share nine times in ten, but another choice of orbitals often changes a share by 10 to 60% of itself, and typically moves a centre by 0.1 eV, or by 0.3 for an early metal's d and 0.7 for a metal's p."}, "notes": ["Our DFT code projects the states on free atoms' orbitals, made orthogonal by Löwdin's method, and our own script averages over energy, so counts and shares are approximate.", "A shell's centre is the mean energy of the middle 80% of its filled states, over all its element's atoms, and its marks are the means around their 10% and 90% points. Its count includes its share of the bonds, so a formally empty shell has one too.", "In our tests against measurement (in arXiv:1505.05245 and arXiv:2007.11150), r²SCAN put the d states of Zn and Cd 1.6 to 3.2 eV too high.", "Energies are from the Fermi level, and states are counted down to −12 eV, or −17 for Zn 3d. A shell may have gaps between its marks, so its centre is a mean and needn't be a level. Weight in a distant band can pull a mark far out, and the centre too.", "Densities of states are of both spins, and are converged to about 5%, except beside narrow peaks and in dips. Those at the Fermi level are averaged over about 0.1 eV, so beside a steep edge they take in its tail."], "caution": "Some of these results are doubtful; see the notes after them.", "structure": {"cell": {"a": 3.966, "b": 13.104, "c": 2.739}, "sites": [["Pd", "2a", 0, 0, 0], ["Zn", "4i", 0, 0.1943, 0], ["Zn", "4j", 0, 0.398, 0.5]], "relaxed_in": "r²SCAN", "starting_structure": "a calculated one from the Alexandria database"}, "values": {"filled_shells": {"Pd 4d": {"electrons_per_atom": 9.6, "centre_eV": -3.34, "lower_mark_eV": -5.4, "upper_mark_eV": -1.9}, "Zn 3d": {"electrons_per_atom": 10.0, "centre_eV": -7.83, "lower_mark_eV": -8.5, "upper_mark_eV": -7.2}}, "states_at_the_fermi_level_per_eV_per_atom": 0.24, "mean_states_per_eV_per_atom_in_ranges_from_the_fermi_level": {"−1.5 to 0 eV": 0.29, "−0.3 to 0 eV": 0.26, "0 to 0.3 eV": 0.23, "0 to 1.5 eV": 0.22}, "shares_at_the_fermi_level_percent": {"Pd 4d": 14, "Zn 3d": 2, "the rest": 84}, "states_at_the_fermi_level_per_eV_per_atom_of_its_element": {"Pd 4d": 0.17, "Zn 3d": 0.005}}, "ground_state": {"method": "r²SCAN", "program": "our DFT code", "energy_above_hull_meV_per_atom": 105, "magnetic_order": "none"}, "notes_on_the_results": {"notes": ["Within 1.5 eV of the Fermi level the density of states, per eV and atom and averaged over about 0.1 eV, is highest (0.33) at the lower end of that range. Within 1.5 eV of the Fermi level it is lowest (0.17) at +0.60 eV.", "The rest of the states lies in shells that aren't named, such as most elements' outer s, or in no orbital, as between the atoms. At the Fermi level it is so large that the named shells are a poor description. Most metals' empty p shells aren't projected on, so their neighbours' counts and shares take in part of that weight."]}, "run_times": {"this_property": ["Our DFT code, r²SCAN single point with density of states (5 atoms, 1,053 k-points, 6,936-point k-mesh for the density of states): 17 s on 16 vCPUs (Intel Xeon)."]}}